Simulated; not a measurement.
{"formula": "TiTaN2", "space_group": "P4/mmm", "property": "vacancy", "of": {"defect": "Ta vacancy", "charge": 0}, "method": {"name": "r²SCAN supercell, relaxed in a fixed cell", "program": "dft", "known_error": "In 25 pure metals the vacancy's energy was 0.3 eV from the measured one on average and up to 1.1 eV off; no alloy or metallic compound was checked, and of magnetic compounds only two oxides, whose O vacancies were 0.3 and 0.9 eV too high."}, "notes": ["It is in a supercell of 72 atoms that repeats every 9.6 Å.", "The values leave out spin–orbit coupling."], "caution": "Some of these results are doubtful; see the notes after them.", "structure": {"cell": {"a": 3.061, "c": 4.31}, "sites": [["Ti", "1a", 0, 0, 0], ["Ta", "1d", 0.5, 0.5, 0.5], ["N", "1b", 0, 0, 0.5], ["N", "1c", 0.5, 0.5, 0]], "relaxed_in": "r²SCAN", "starting_structure": "an ordered model of a disordered alloy, made by putting other elements into a structure from the Materials Project or the Crystallography Open Database and relaxing it with the learned potential PET-OMat"}, "values": {"formation_energy_with_its_atom_put_in_its_element_eV": -0.4, "the_same_with_no_atom_moved_eV": 0.86, "element_as": "bcc Ta (space group Im-3m)", "change_of_net_moment_muB": 0.0}, "ground_state": {"method": "r²SCAN", "program": "dft", "energy_above_hull_meV_per_atom": 154, "magnetic_order": "none"}, "notes_on_the_results": {"notes": ["Another defect let the crystal relax to a form that is 3 meV per atom lower, so the crystal may be unstable, though in a metal so small a gain may come from the sampling of k-points.", "Since its energy is below zero, the perfect crystal would give up some Ta to the element.", "Relaxing moves the nearest atoms: 6 N by 0.04 Å outwards on average.", "The final run's finer k-points raised the vacancy's energy by 0.11 eV, which is included. The vacancy is set against the supercell relaxed without it, which lies 0.06 eV under the undistorted crystal. A learned potential (PET-OMat) gave DFT its first guess. It finds the crystal itself ready to distort, as DFT does, so it didn't look for other minima, and one may be lower."]}, "run_times": {"this_property": ["The learned potential PET-OMat, relaxations of a supercell with a vacancy (71 atoms, 1 defect position): 17 s on 16 vCPUs (AMD EPYC).", "r²SCAN relaxation in a fixed cell, 2 runs (3×3×3 k-mesh): 63 s (72 atoms, 7 steps) and 73 s (71 atoms, 8 steps) on 16 vCPUs.", "r²SCAN single point, 6 runs: from 15 s (4 atoms, 3,888 k-points) to 2.9 min (72 atoms, 6×6×6 k-mesh) on 16 vCPUs (AMD EPYC), summing to 8.8 min.", "r²SCAN single point (4 atoms, 486 k-points): 10 s on 4 vCPUs (AMD EPYC).", "Together these used 3.0 vCPU-hours.", "Its runs, timed or not, include those on the perfect crystal, but not any shared ones behind its element's energy."]}}